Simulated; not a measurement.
{"formula": "Ti5Nb2Mo5", "space_group": "C2/m", "property": "Bader charges", "method": {"name": "r²SCAN, with Bader's analysis of the density", "program": "our DFT code", "known_error": "In our tests on over 100 crystals, our DFT code's and VASP's mean charges of an element differed by 0.01 e in the median, and by about 0.3 e at most, in perchlorates, where our DFT code's match a calculation with all the electrons."}, "notes": ["Sites are numbered by element in the order of the structure's list, and are given only where an element's atoms differ by 0.05 e or more.", "A Bader charge is not an oxidation state: in a salt it's usually smaller, and in an alloy it also counts how the atoms share the space.", "Our own script averages the atoms' charges, and gives any maximum of the density on a bond between two like atoms of a non-metal or metalloid to those atoms.", "Electrons between the atoms, as in an electride, count as an atom's unless the density has a maximum there."], "structure": {"cell": {"a": 13.669, "b": 4.415, "c": 7.893, "beta": 124.9}, "sites": [["Ti", "2a", 0, 0, 0], ["Ti", "4i", 0.0791, 0, 0.4239], ["Ti", "4i", 0.1745, 0, 0.8542], ["Nb", "4i", 0.3357, 0, 0.6798], ["Mo", "2d", 0, 0.5, 0.5], ["Mo", "4i", 0.2549, 0, 0.2649], ["Mo", "4i", 0.4216, 0, 0.0956]], "relaxed_in": "r²SCAN", "starting_structure": "a calculated one from the Alexandria database"}, "values": {"mean_charges_e": {"Ti": 1.03, "Nb": 0.15, "Mo": -1.09}, "charges_of_unlike_sites_e": {"Ti1": 1.08, "Ti2": 0.98, "Ti3": 1.05, "Mo1": -1.02, "Mo2": -1.07, "Mo3": -1.14}, "mean_basin_volumes_Å3": {"Ti": 11.2, "Nb": 17.1, "Mo": 21.0}}, "ground_state": {"method": "r²SCAN", "program": "our DFT code", "energy_above_hull_meV_per_atom": 10, "magnetic_order": "none"}, "run_times": {"this_property": ["Our DFT code, r²SCAN single point with Bader charges (12 atoms, 540 k-points): 24 s on 16 vCPUs (AMD EPYC)."]}}